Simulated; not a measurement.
{"formula": "KGdW2O8", "space_group": "C2/c", "property": "electric field gradients and quadrupole couplings", "method": {"name": "r²SCAN", "program": "dft", "known_error": "In our tests on 74 crystals, none a known magnet or with a U, 83 quadrupole couplings lay typically 10% from the measured ones, but small ones can be far off, and in four salts with nearly degenerate d orbitals Fe's Mössbauer splittings were mostly 1.6 to 3 times too large."}, "notes": ["The gradients are for atoms at rest. Vzz is the tensor's principal value of largest size. A coupling is the size of eQVzz/h, for the isotope's tabulated quadrupole moment Q (Stone, IAEA, INDC(NDS)-0833, 2021). A site's number counts its element's sites in the structure's order.", "Spin–orbit coupling is left out, which can move the gradients at and beside Gd and W. In our tests it moved some heavy elements' by next to nothing, and Bi's in Bi₂Se₃ by over half.", "The gradient at Gd is less sure than the known error says: in our tests on three metals, Gd's was 0.4 to 1.6 times the measured one.", "We haven't compared a gradient at W with measurement, so the known error doesn't cover it.", "The gradients are those of the magnetic state, whose order, uneven filling of the orbitals or slight distortion can give a site a gradient or an asymmetry that the structure's symmetry forbids. Where it makes a site's atoms differ, the largest is given. An NQR line leaves out the hyperfine field of that order, which would split it.", "The remaining notes are on the crystal's structure and ground state.", "In a wide-gap oxide of Ti, V, Nb, Ta, Mo or W, the gap in r²SCAN is typically 0 to 15% below the measured edge of absorption, by our tests.", "r²SCAN can choose the wrong magnetic order, or give one to a crystal that really has none."], "caution": "Some of these results are doubtful; see the notes after them.", "values": {"sites": {"K": {"Vzz_1e21_V_per_m2": 0.77, "asymmetry": 0.22, "Vzz_axis": "along c", "isotope": "39K", "quadrupole_coupling_size_MHz": 1.12, "highest_NQR_line_MHz": 0.563}, "Gd": {"Vzz_1e21_V_per_m2": 12.3, "asymmetry": 0.2, "isotope": "155Gd", "quadrupole_coupling_size_MHz": 379, "highest_NQR_line_MHz": 191}, "W": {"Vzz_1e21_V_per_m2": 31.2, "asymmetry": 0.8}, "O1": {"Vzz_1e21_V_per_m2": -2.34, "asymmetry": 0.8, "isotope": "17O", "quadrupole_coupling_size_MHz": 1.45, "highest_NQR_line_MHz": 0.395}, "O2": {"Vzz_1e21_V_per_m2": -1.9, "asymmetry": 0.54, "isotope": "17O", "quadrupole_coupling_size_MHz": 1.17, "highest_NQR_line_MHz": 0.335}, "O3": {"Vzz_1e21_V_per_m2": 2.64, "asymmetry": 0.31, "isotope": "17O", "quadrupole_coupling_size_MHz": 1.63, "highest_NQR_line_MHz": 0.481}, "O4": {"Vzz_1e21_V_per_m2": -3.12, "asymmetry": 0.53, "isotope": "17O", "quadrupole_coupling_size_MHz": 1.93, "highest_NQR_line_MHz": 0.552}}}, "structure": {"cell": {"a": 10.718, "b": 10.46, "c": 7.593, "beta": 130.83}, "sites": [["K", "4e", 0, 0.2009, 0.25], ["Gd", "4e", 0, 0.7725, 0.25], ["W", "8f", 0.1954, 0.4993, 0.2361], ["O", "8f", 0.0241, 0.3928, 0.9729], ["O", "8f", 0.1274, 0.0796, 0.6875], ["O", "8f", 0.1904, 0.4256, 0.4428], ["O", "8f", 0.2277, 0.1568, 0.1293]], "relaxed_in": "r²SCAN", "starting_structure": "a measured one from the Crystallography Open Database"}, "ground_state": {"method": "r²SCAN", "program": "dft", "energy_above_hull_meV_per_atom": 0, "magnetic_order": "antiferromagnetic", "kind_of_order_is_decided_in_this_method": false}, "notes_on_the_results": {"notes": ["Where the asymmetry is near 1, Vzz's sign and axis say little.", "The remaining notes are on the crystal's structure and ground state.", "The magnetic order is undecided, since the lowest states are too close to rank with confidence.", "The gap depends on the order: in r²SCAN and on the same k-points, another state, with a net moment of 7.0 μB per formula unit, has a gap that is 0.06 eV narrower."]}, "run_times": {"this_property": ["r²SCAN single point with electric field gradients (24 atoms, 5×5×5 k-mesh, spin-polarised): 84 s on 16 vCPUs (AMD EPYC)."]}}